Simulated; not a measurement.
{"formula": "Lu8Te", "space_group": "P-62m", "property": "orbital make-up of the electronic states", "method": {"name": "r²SCAN, with Löwdin's projections of the states", "program": "our DFT code", "known_error": "In our tests on 61 crystals, our DFT code and VASP agreed within 0.05 eV on a centre and 1 point on a share nine times in ten, but another choice of orbitals often changes a share by 10 to 60% of itself, and typically moves a centre by 0.1 eV, or by 0.3 for an early metal's d and 0.7 for a metal's p."}, "notes": ["Our DFT code projects the states on free atoms' orbitals, made orthogonal by Löwdin's method, and our own script averages over energy, so counts and shares are approximate.", "A shell's centre is the mean energy of the middle 80% of its filled states, over all its element's atoms, and its marks are the means around their 10% and 90% points. Its count includes its share of the bonds, so a formally empty shell has one too.", "Energies are from the Fermi level, and states are counted down to −12 eV, or −17 for Lu 5d, Te 5s and Te 5p. A shell may have gaps between its marks, so its centre is a mean and needn't be a level. Weight in a distant band can pull a mark far out, and the centre too.", "Densities of states are of both spins, and are converged to about 5%, except beside narrow peaks and in dips. Those at the Fermi level are averaged over about 0.1 eV, so beside a steep edge they take in its tail.", "The rest of the states lies in shells that aren't named, such as most elements' outer s, or in no orbital, as between the atoms. Most metals' empty p shells aren't projected on, so their neighbours' counts and shares take in part of that weight.", "The d shell of Lu is wide enough to take in part of the neighbours' states, so its weight in the filled states and at the Fermi level can be too high.", "r²SCAN puts Lu's filled 4f levels too high, so their centre is too shallow.", "These states are calculated without spin–orbit coupling, which would split Lu 4f and Te 5p."], "structure": {"cell": {"a": 8.947, "c": 3.688}, "sites": [["Lu", "2c", "1/3", "2/3", 0], ["Lu", "3f", 0.2772, 0, 0], ["Lu", "3g", 0.612, 0, 0.5], ["Te", "1b", 0, 0, 0.5]], "relaxed_in": "r²SCAN", "starting_structure": "a measured one from the Crystallography Open Database"}, "values": {"filled_shells": {"Lu 5d": {"electrons_per_atom": 2.1, "centre_eV": -1.3, "lower_mark_eV": -3.9, "upper_mark_eV": -0.3}, "Lu 4f": {"electrons_per_atom": 14.0, "centre_eV": -5.12, "lower_mark_eV": -5.3, "upper_mark_eV": -4.9}, "Te 5s": {"electrons_per_atom": 1.6, "centre_eV": -12.69, "lower_mark_eV": -13.1, "upper_mark_eV": -10.6}, "Te 5p": {"electrons_per_atom": 4.4, "centre_eV": -4.42, "lower_mark_eV": -5.8, "upper_mark_eV": -1.9}}, "states_at_the_fermi_level_per_eV_per_atom": 0.84, "mean_states_per_eV_per_atom_in_ranges_from_the_fermi_level": {"−1.5 to 0 eV": 0.9, "−0.3 to 0 eV": 0.76, "0 to 0.3 eV": 0.95, "0 to 1.5 eV": 0.87}, "shares_at_the_fermi_level_percent": {"Lu 5d": 89, "Te 5p": 1, "the rest": 10}, "states_at_the_fermi_level_per_eV_per_atom_of_its_element": {"Lu 5d": 0.84, "Lu 4f": 0.002, "Te 5s": 0.013, "Te 5p": 0.078}}, "ground_state": {"method": "r²SCAN", "program": "our DFT code", "energy_above_hull_meV_per_atom": 0, "magnetic_order": "none"}, "notes_on_the_results": {"notes": ["Within 1.5 eV of the Fermi level the density of states, per eV and atom and averaged over about 0.1 eV, is highest (1.38) at −0.75 eV. It stays above half of that from −1.18 to +0.62 eV. Within 1.5 eV of the Fermi level it is lowest (0.67) at +0.65 eV."]}, "run_times": {"this_property": ["Our DFT code, r²SCAN single point with density of states (9 atoms, 250 k-points, 1,458-point k-mesh for the density of states): 61 s on 16 vCPUs (AMD EPYC)."]}}